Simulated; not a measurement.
{"molecule": "RuCp(SiH3)(CO)", "what": "The cross section and rate for the ionisation of carbonyl(cyclopentadienyl)(silyl)ruthenium by electrons, with its polarisability, in the gas", "formula": "C6H8ORuSi", "ligands": {"Cp": "cyclopentadienyl", "SiH3": "silyl", "CO": "carbonyl"}, "about": "Each species is calculated as one molecule in vacuum, in its lowest form found. Molecules are chosen to fill series, and some have never been made.", "note": "RuCp(SiH3)(CO) has 1 further Ru–H contact at a bonding distance (1.66 Å).", "series": ["The ions of RuCp(CO)X, in the gas"], "method": {"structure": "The lowest form found of the neutral, a singlet, from starts that the learned potential OrbMol-v2 proposed. It was relaxed in ωB97X-D3(BJ), in PySCF.", "cross_section": "The binary-encounter-Bethe (BEB) model of Kim and Rudd (Phys. Rev. A 50, 3954), a formula with no fitted constant, on the binding and kinetic energies of Hartree–Fock orbitals from PySCF 2.15.1. Those are in def2-TZVP. The level with the largest share (76%) of the orbital that ωB97X-D3(BJ)'s ion lacks is moved to ωB97M-V's vertical ionisation energy, as is any that lies above that, and the others keep Hartree–Fock's energies, which are often too deep. The rates depend strongly on those levels, so they're rougher than the peak. It's the total over all the ions that a collision gives, but leaves out excitation followed by autoionisation. Orbitals of like energies are listed together. Atoms beyond Ne have that basis uncontracted, and SBKJC core potentials, after Huo and Kim (Chem. Phys. Lett. 319, 576). Ionisation from those cores is left out.", "on_G₀W₀'s_levels": "The same sum, on ωB97X-D3(BJ)'s orbitals in that basis, with their binding energies from PySCF's G₀W₀ (density-fitted, by analytic continuation), and with no level moved. Each estimates a band of the photoelectron spectrum, without spin–orbit coupling, though beyond about 20 eV a real band often breaks up into satellites. Levels that DFT puts deeper than 40 eV only keep DFT's energies, and are marked so. A level's make-up is Löwdin's, in the free atoms' orbitals.", "dipole_and_polarisability": "ωB97M-V without its VV10 term, in PySCF, with all electrons in x2c-TZVPPall and diffuse functions. The polarisability is the electronic part alone, from the dipole in small static fields."}, "checks_against_measurements": ["On 1 measured peak cross section of a transition metal's compound, BEB on Hartree–Fock's levels is off by 0.30 Å² (2.0%), but that is too few to judge. BEB on G₀W₀'s levels is off by 9.7%.", "The rates, and the cross sections away from the peak, aren't checked.", "On 23 measured first photoelectron bands of transition metals' compounds (mostly closed shells), G₀W₀ is off by a mean of 0.25 eV (2.6%) and at most 0.7 eV, which passes the limit of 5% that was set beforehand. Their deeper levels aren't checked.", "On 16 measured polarisabilities (of hydrides, halides, three metallocenes and OsO4), ωB97M-V is off by a mean of 0.31 Å³ (3.6%), which passes the limit of 6% that was set beforehand, as do its trends. It had no case like this one, so this counts as unchecked."], "vertical_ionisation_energy_eV": {"ωB97M-V": 7.89, "PBE0-D3(BJ)": 7.87, "r²SCAN-D4": 7.86, "B2GP-PLYP-D3(BJ)": 8.19}, "Hartree–Fock_orbitals_[binding_eV,kinetic_eV,electrons]": [[8.5, 31.3, 2, "moved to the ionisation energy"], [9.5, 38.6, 2], [10.1, 44.9, 2], [10.9, 53.7, 4], [11.5, 44.5, 2], [13.0, 24.1, 2], [13.4, 20.3, 2], [14.8, 31.2, 2], [14.8, 36.5, 4], [15.7, 33.5, 4], [16.8, 51.1, 4], [17.4, 48.7, 2], [19.0, 13.7, 2], [19.8, 26.8, 2], [20.6, 36.2, 4], [21.3, 65.7, 2], [26.7, 41.4, 4], [32.4, 38.7, 2], [40.1, 77.0, 2], [60.1, 59.6, 6], [87.5, 37.2, 2], [306.8, 436.0, 12], [561.2, 794.4, 2]], "BEB_cross_section_Å²": {"8 eV": 0.0244, "10 eV": 0.579, "12 eV": 1.71, "15 eV": 3.94, "20 eV": 8.48, "30 eV": 15.5, "50 eV": 21.2, "70 eV": 22.5, "100 eV": 22.0, "200 eV": 17.6, "500 eV": 10.4, "1000 eV": 6.33}, "its_peak": {"eV": 75, "Å²": 22.5}, "BEB_rate_coefficient_for_Maxwellian_electrons_m³_per_s": {"kT = 2 eV": {"value": 9.1e-16, "with_the_methods'_highest_and_lowest_ionisation_energies": [8.2e-16, 9.2e-16]}, "kT = 3 eV": {"value": 5.9e-15, "with_the_methods'_highest_and_lowest_ionisation_energies": [5.6e-15, 5.9e-15]}, "kT = 5 eV": {"value": 3.3e-14, "with_the_methods'_highest_and_lowest_ionisation_energies": [3.2e-14, 3.3e-14]}, "kT = 10 eV": {"value": 1.6e-13, "with_the_methods'_highest_and_lowest_ionisation_energies": [1.6e-13, 1.6e-13]}}, "on_G₀W₀'s_levels": {"G₀W₀_levels_[binding_eV,kinetic_eV,electrons,make-up]": [[8.0, 40.0, 2, "37% C 2p, 29% Ru 4d"], [8.2, 52.8, 2, "70% Ru 4d"], [9.0, 45.5, 2, "48% Ru 4d, 27% C 2p"], [9.3, 49.4, 2, "51% Ru 4d, 25% C 2p"], [9.7, 41.9, 2, "51% C 2p, 36% Ru 4d"], [10.7, 41.4, 2, "43% Ru 4d, 34% C 2p"], [12.2, 20.9, 2, "49% H 1s, 31% Si 3p"], [12.4, 26.1, 2, "40% H 1s, 21% Si 3p"], [13.5, 37.2, 6, "74% C 2p"], [14.2, 33.1, 4, "64% C 2p, 22% H 1s"], [14.9, 50.6, 4, "59% O 2p, 32% C 2p"], [15.0, 51.0, 2, "29% C 2p, 27% O 2p"], [17.3, 19.6, 2, "43% Si 3s, 31% H 1s"], [17.9, 27.4, 2, "53% C 2p, 28% H 1s"], [18.1, 53.5, 2, "28% O 2p, 24% C 2s"], [18.4, 36.8, 2, "48% C 2p, 25% C 2s"], [18.4, 40.6, 2, "40% C 2p, 25% C 2s"], [22.9, 42.3, 4, "55% C 2s, 29% C 2p"], [27.3, 39.3, 2, "62% C 2s, 25% C 2p"], [33.6, 78.1, 2, "58% O 2s"], [53.1, 59.9, 6, "98% Ru 4p", "DFT's"], [76.5, 37.4, 2, "93% Ru 4s", "DFT's"], [280.7, 435.4, 12, "99% C 1s", "DFT's"], [524.3, 793.7, 2, "100% O 1s", "DFT's"]], "BEB_cross_section_Å²": {"8 eV": 0.00889, "10 eV": 0.944, "12 eV": 2.52, "15 eV": 5.55, "20 eV": 11.3, "30 eV": 19.2, "50 eV": 25.2, "70 eV": 26.4, "100 eV": 25.5, "200 eV": 20.2, "500 eV": 11.9, "1000 eV": 7.18}, "its_peak": {"eV": 72, "Å²": 26.4}, "BEB_rate_coefficient_for_Maxwellian_electrons_m³_per_s": {"kT = 2 eV": 1.3e-15, "kT = 3 eV": 8.2e-15, "kT = 5 eV": 4.4e-14, "kT = 10 eV": 2e-13}, "agreement": "Its first level, at 7.95 eV, is 1% above ωB97M-V's vertical ionisation energy without its spin–orbit shift. Its peak is 17% above that on Hartree–Fock's levels, and its rate at kT = 3 eV is 39% above theirs."}, "in_ωB97M-V": {"dipole_moment_D": 2.48, "mean_polarisability_Å³": 19.8}, "atoms_in_ωB97X-D3(BJ)_Å": "Ru 0.000 0.000 0.000; C 1.028 0.460 1.923; C 1.095 1.607 1.079; C -0.247 2.075 0.857; C -1.129 1.194 1.529; C -0.349 0.186 2.190; H 1.879 -0.110 2.293; H 2.006 2.077 0.710; H -0.534 2.945 0.267; H -2.216 1.266 1.538; H -0.736 -0.614 2.820; Si 0.085 -2.144 -0.399; H -1.352 -0.813 -0.530; H 0.070 -2.834 -1.725; H -0.158 -3.261 0.572; C 0.455 0.338 -1.772; O 0.741 0.588 -2.858", "run_times": ["ωB97X-D3(BJ) relaxations of a neutral species, with its vibrations, and its single points in four functionals and with spin–orbit coupling, and its ions at that structure, its Hartree–Fock orbitals and its dipole in small fields, in PySCF (17 atoms): 1,890 s on 8 vCPUs (AMD EPYC).", "ωB97X-D3(BJ) single points of a neutral and its cation, with the neutral's Hartree–Fock orbitals and G0W0 levels, in PySCF (17 atoms): 279 s on 8 vCPUs (AMD EPYC)."]}